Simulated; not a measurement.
{"formula": "NiNb2O6", "space_group": "C2/m", "property": "band gap and magnetic moments under pressure", "method": {"name": "r²SCAN+U (U = 2.4 eV on Ni), from cells of slightly less and more volume with the shape and atoms relaxed, at 0 K", "program": "dft", "known_error": "In our tests of r²SCAN on nine mostly stiff crystals without moments, the gap's dE/d ln V was on average 1.0 eV from the measured one and its dE/dP 7 meV per GPa, though a soft crystal's error per GPa can be many times that, and those tests say nothing of a magnet's slopes."}, "notes": ["The remaining notes are on the crystal's structure and ground state.", "In our tests on oxides of divalent Mn or Ni, the gap in r²SCAN with a U was mostly too narrow, by up to 1.8 eV.", "r²SCAN+U can choose the wrong magnetic order, or give one to a crystal that really has none."], "structure": {"cell": {"a": 9.07, "b": 6.591, "c": 7.371, "beta": 112.35}, "sites": [["Ni", "4i", 0.3407, 0, 0.8377], ["Nb", "2a", 0, 0, 0], ["Nb", "2c", 0, 0, 0.5], ["Nb", "4i", 0.3457, 0, 0.3155], ["O", "4g", 0, 0.2908, 0], ["O", "4i", 0.1057, 0, 0.3011], ["O", "4i", 0.2332, 0, 0.0396], ["O", "4i", 0.4327, 0, 0.6236], ["O", "8j", 0.1571, 0.2003, 0.6593]], "relaxed_in": "r²SCAN+U (U = 2.4 eV on Ni)", "starting_structure": "a calculated one from the Materials Project"}, "values": {"gap_slope_with_pressure_meV_per_GPa": -13.3, "gap_slope_with_log_volume_eV": 2.41, "least_direct_gap_slope_with_log_volume_eV": 1.19, "log_moment_slope_with_log_volume": 0.09, "hydrostatic_bulk_modulus_GPa": 180}, "ground_state": {"method": "r²SCAN+U", "program": "dft", "energy_above_hull_meV_per_atom": 65, "band_gap_eV": 2.13, "magnetic_order": "antiferromagnetic"}, "notes_on_the_results": {"notes": ["With 2% less and more volume (steps of 0.02 in ln V), and the shape and atoms relaxed, in the same magnetic order, the pressure changes by +3.77 and −3.44 GPa, which is a bulk modulus of 180 GPa. Each 1% of volume changes a by 0.36%, b by 0.30% and c by 0.44%, and the angles too.", "The r²SCAN+U gap changes by −48 meV when squeezed and by +48 meV when stretched, so dE/d ln V is 2.41 eV and dE/dP is −13.3 meV per GPa.", "The least direct gap changes by −24 meV when squeezed and by +23 meV when stretched, so its dE/d ln V is 1.19 eV and its dE/dP is −6.6 meV per GPa.", "The integral of the spin density's size, which is 0.22 μB per atom, changes by −0.19% when squeezed and by +0.18% when stretched, so d ln m/d ln V is 0.09.", "The remaining notes are on the crystal's structure and ground state.", "The crystal lies 65 meV per atom above another structure of this formula, a measured one (COD 2002316) in space group Pbcn."]}, "run_times": {"this_property": ["r²SCAN+U relaxation in a fixed cell, 7 runs (18 atoms, 192 k-points, spin-polarised): from 58 s (4 steps) to 83 s (5 steps) on 16 vCPUs (AMD EPYC), summing to 8.1 min.", "r²SCAN+U single point with band energies, 3 runs (18 atoms, 192 k-points, spin-polarised): from 26 s (bands at 44 k-points) to 31 s (bands at 61 k-points) on 16 vCPUs (AMD EPYC), summing to 85 s.", "Together these used 2.5 vCPU-hours."]}}